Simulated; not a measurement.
{"formula": "Cs2MnAuS4", "space_group": "Amm2", "property": "effective masses", "method": {"name": "r²SCAN+rVV10 without spin–orbit coupling or phonons, as the bare bands' conductivity masses, averaged over each edge's carriers at 300 K", "program": "The DFT code and BoltzTraP2 26.3.1", "known_error": "We have no test on magnets or on bands as narrow as its holes', whose masses depend strongly on the functional, and whose real carriers often hop as small polarons."}, "notes": ["A carrier's mass is the harmonic mean over directions.", "The distance to the next band is the least at one k-point, among the states within 0.1 eV of the edge.", "The moments are held in their order, which a real crystal may have lost at 300 K. Another order, even of nearly the same energy, can halve or double a heavy mass.", "Values are capped at 50 mₑ. A heavier mass is only rough, and the interpolation's noise can make it far too light.", "The remaining notes are on the crystal's structure and ground state.", "Without a U, the gap in r²SCAN+rVV10 of a compound with moments on an open d shell can be several times too narrow.", "r²SCAN+rVV10 can choose the wrong magnetic order, or give one to a crystal that really has none."], "values": {"electron_mass_mₑ": 0.73, "electron_masses_by_direction_mₑ": {"along a": 0.29, "along b": 2.6, "along c": 3.6}, "electron_density_of_states_mass_mₑ": 1.3, "effective_density_of_conduction_states_at_300_K_per_cm3": 3.6e+19, "distance_to_the_next_conduction_band_of_its_spin_eV": 0.37, "hole_mass_mₑ": 3.7, "hole_masses_by_direction_mₑ": {"along a": 2.3, "along b": 2.8, "along c": "over 50"}, "hole_density_of_states_mass_mₑ": 5.5, "effective_density_of_valence_states_at_300_K_per_cm3": 3.3e+20, "distance_to_the_next_valence_band_of_its_spin_eV": 0.0}, "structure": {"cell": {"a": 6.832, "b": 5.967, "c": 14.363}, "sites": [["Cs", "2a", 0, 0, 0], ["Cs", "2b", 0.5, 0, 0.358], ["Mn", "2a", 0, 0, 0.6836], ["Au", "2b", 0.5, 0, 0.6797], ["S", "4c", 0.2405, 0, 0.5715], ["S", "4c", 0.2465, 0, 0.7915]], "relaxed_in": "r²SCAN+rVV10", "starting_structure": "a calculated one from the Open Quantum Materials Database"}, "ground_state": {"method": "r²SCAN+rVV10", "program": "dft", "energy_above_hull_meV_per_atom": 85, "magnetic_order": "antiferromagnetic"}, "notes_on_the_results": {"notes": ["Holes: 2.28 mₑ along a, 2.81 along b and 76 along c, with a harmonic mean of 3.72. Their density-of-states mass, with all bands and valleys, is 5.53 mₑ. At the edge's own wavevector, the next band of its spin lies 0.20 eV lower. Among the states within 0.1 eV of the edge, that vertical distance falls to zero.", "The magnetic cell is twice as large as the crystal's primitive cell. That folds the bands, so the next band can be the same one, brought from another wavevector."]}, "run_times": {"this_property": ["r²SCAN+rVV10 single point with band energies, 7 runs (16 atoms, 80 k-points, spin-polarised): from 27 s (bands at 1 k-point) to 2.9 min (bands at 320 k-points) on 16 vCPUs (Intel Xeon), summing to 12 min.", "BoltzTraP2, band interpolation and Boltzmann transport (16 atoms, 14 bands, 490 irreducible k-points): 13 s on 4 vCPUs (AMD EPYC).", "Together these used 3.3 vCPU-hours."]}}